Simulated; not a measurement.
{"formula": "Ti2FePtSb2", "space_group": "I-42d", "property": "point defect", "of": {"defect": "Ti vacancy"}, "method": {"name": "HSE06 supercell at one k-point, with the atoms held where r²SCAN left them after a search in PBEsol, and corrected for its size", "program": "VASP 6.6.1, with our DFT code for the band gap and the permittivities, and pydefect 0.10.1 for the correction"}, "notes": ["Charges from +2 to −4 were calculated, in a supercell of 60 atoms whose images lie 11.3 Å apart. There, at one mean-value k-point, away from Γ, VASP relaxed 22 defect structures with PBEsol, and then, with r²SCAN, the best at each charge that the defect held. A relaxation stops, often at its first step in the second functional, once it is predicted to gain under 4 meV more in the first or 8 meV in the second, and that gain is counted. One that runs out of steps may have up to 50 meV left. The size correction (after Kumagai and Oba) uses a static permittivity of 32 to 34 by axis.", "Each charge's spin was chosen at a k-point that splits degenerate levels, and in PBEsol unless another came close there, so a higher one may be the true one.", "HSE06 may make the gap of a non-magnetic compound of Fe far too wide, as it does pyrite's by over 1 eV, so levels may lie nearer one edge or both than is given."], "caution": "Some of these results are doubtful; see the notes after them.", "values": {"host_band_gap_eV": 1.59}, "structure": {"cell": {"a": 6.056, "c": 11.966}, "sites": [["Ti", "8d", 0.2374, 0.25, 0.125], ["Fe", "4a", 0, 0, 0], ["Pt", "4b", 0, 0, 0.5], ["Sb", "8d", 0.769, 0.25, 0.125]], "relaxed_in": "r²SCAN", "starting_structure": "a calculated one from the Open Quantum Materials Database"}, "ground_state": {"method": "r²SCAN", "program": "our DFT code", "energy_above_hull_meV_per_atom": 0, "magnetic_order": "none"}, "notes_on_the_results": {"notes": ["VASP then ran HSE06 on seven of the defect's structures and on the perfect cell, with the atoms held. Those are the states that were stable in r²SCAN or might become so, and the hybrid hasn't tested any other charge. The valence-band top is the perfect cell's highest level, moved by r²SCAN's step from its k-point to the true top, and the gap of 1.6 eV is HSE06's by our DFT code. These values leave out spin–orbit coupling, which narrows the ground state's gap by 0.05 eV.", "A carrier that is widely spread in r²SCAN isn't shown to be localised in the hybrid. In so small a cell its exchange with itself and the size correction then make its level too deep, so that isn't settled.", "As the Fermi level rises through the gap, the defect's charge seems to go from +1 to 0, then −1, then −2, then −3. (+1/0) isn't settled, and came out 0.09 eV above the valence-band top and 1.51 eV below the conduction-band bottom. (0/−1) isn't settled, and came out 0.53 eV above the valence-band top and 1.06 eV below the conduction-band bottom. (−1/−2) isn't settled, and came out 1.12 eV above the valence-band top and 0.47 eV below the conduction-band bottom. (−2/−3) isn't settled, and came out 1.39 eV above the valence-band top and 0.20 eV below the conduction-band bottom.", "Counting from the valence-band top, the study from r²SCAN's energies, in the same gap, has (+1/0) at 0.15 eV; (0/−2) at 0.43 eV; (−2/−3) at 0.97 eV; (−3/−4) at 1.02 eV.", "At a charge of 0, with four unpaired electrons, its 2 nearest Fe (at first 2.57 Å away) move by under 0.05 Å on average, its 2 nearest Pt (at first 2.66 Å away) move about 0.1 Å outwards, and its 5 nearest Sb (at first 2.84 to 3.03 Å away) move by under 0.05 Å on average. At a charge of −1, with three unpaired electrons, its 2 nearest Fe (at first 2.57 Å away) move about 0.05 Å outwards, its 2 nearest Pt (at first 2.66 Å away) move about 0.1 Å outwards, and its 5 nearest Sb (at first 2.84 to 3.03 Å away) move about 0.05 Å inwards. At a charge of +1, with three unpaired electrons, its 2 nearest Fe (at first 2.57 Å away) move by under 0.05 Å on average, its 2 nearest Pt (at first 2.66 Å away) move about 0.05 Å outwards, and its 5 nearest Sb (at first 2.84 to 3.03 Å away) move by under 0.05 Å on average. At a charge of −2, with two unpaired electrons, its 2 nearest Fe (at first 2.57 Å away) move about 0.05 Å outwards, its 2 nearest Pt (at first 2.66 Å away) move about 0.1 Å outwards, and its 5 nearest Sb (at first 2.84 to 3.03 Å away) move about 0.05 Å inwards. At a charge of −3, with one unpaired electron, its 2 nearest Fe (at first 2.57 Å away) move about 0.15 Å outwards, its 2 nearest Pt (at first 2.66 Å away) move about 0.1 Å outwards, and its 5 nearest Sb (at first 2.84 to 3.03 Å away) move about 0.1 Å inwards.", "At a charge of +1, 0, −1, −2 and −3 the host's own atoms have taken moments in the hybrid, which the runs without spin lack. That can make it far too stable, so these levels and energies can't be trusted. This method has missed carriers that trap themselves on low-spin Co in its oxides, so it may miss one on Fe and Pt here, and a level near a band edge may in truth be deeper. That near the conduction-band bottom, and at so high a charge, (−2/−3) may not lie in the gap at all, given the error of the correction for the cell's size.", "The remaining notes are on the crystal's structure and ground state.", "Without spin–orbit coupling, a narrow gap in r²SCAN of a compound of Sb, Te, Hg or Tl can be too wide as well as too narrow."], "on_the_method": {"known_error": "This sort of defect wasn't checked systematically, but donors' levels deeper than 0.1 eV were 0.3 eV from measured ones on average, and anion vacancies' 0.5 eV."}}, "run_times": {"this_property": ["Our DFT code, r²SCAN single point (12 atoms, 75 k-points): 9 s on 4 vCPUs (AMD EPYC).", "Our DFT code, HSE06 single point with band energies (12 atoms, 75 k-points, bands at 4 k-points): 1.8 min on 16 vCPUs (AMD EPYC).", "Our DFT code, r²SCAN single point with band energies (12 atoms, 5×5×5 k-mesh, bands at 4 k-points): 9 s on 4 vCPUs (AMD EPYC).", "Our DFT code, r²SCAN DFPT Γ-point phonons, permittivity and Born charges with their ground state (12 atoms, 5×5×5 k-mesh, further k-points of its own for the field's response): 55 s on 16 vCPUs (AMD EPYC).", "pydefect, finite-size charge corrections, 31 runs: 2 to 3 s each on 4 vCPUs (AMD EPYC), summing to 73 s.", "Its runs, timed or not, include those on the perfect crystal, and the semilocal search for the defect's structures."]}}